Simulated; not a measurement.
{"formula": "Ti3SbTe3", "space_group": "P6_3/m", "property": "band gap", "method": {"name": "HSE06, without phonons or spin–orbit coupling", "program": "dft", "known_error": "In our tests HSE06 left no gap in two magnets that are measured to have one of about 1 eV or more."}, "notes": ["The calculation keeps the crystal's symmetry, so it could miss a gap that needs orbitals or charges to order, or atoms to pair.", "The remaining notes are on the crystal's structure and ground state.", "r²SCAN+rVV10 can give a metal moments that are too large, or that the real one lacks, and can choose the wrong order."], "caution": "Some of these results are doubtful; see the notes after them.", "structure": {"cell": {"a": 10.565, "c": 3.856}, "sites": [["Ti", "6h", 0.492, 0.1279, 0.25], ["Sb", "2c", "1/3", "2/3", 0.25], ["Te", "6h", 0.3454, 0.2951, 0.25]], "relaxed_in": "r²SCAN+rVV10", "starting_structure": "a guess, made by putting other elements into another crystal's structure, and relaxing or resizing it with learned potentials"}, "values": {"band_gap_eV": 0.0, "sizes_of_the_largest_moments_within_atomic_spheres_μB": {"Ti": 0.83}}, "ground_state": {"method": "r²SCAN+rVV10", "program": "dft", "energy_above_hull_meV_per_atom": 6, "band_gap_eV": 0.0, "band_gap_with_spin_orbit_eV": 0.0, "magnetic_order": "ferrimagnetic", "kind_of_order_is_decided_in_this_method": false}, "notes_on_the_results": {"notes": ["Neither spin has a gap at the Fermi level in HSE06.", "HSE06's state is the lower of two that were found with the d or f orbitals filled differently, by 4 meV per atom.", "The remaining notes are on the crystal's structure and ground state.", "The magnetic order is undecided, since the lowest states are too close to rank with confidence.", "In its magnetic order, a distortion strains the crystal by up to 0.2% and shifts atoms by up to 0.02 Å, which is averaged out in the structure that is given."]}, "run_times": {"this_property": ["HSE06 single point with band energies, 2 runs (14 atoms, 48 k-points, bands at 11 k-points, spin-polarised): 2.4 to 3.7 min each on 32 vCPUs (AMD EPYC).", "PBEsol+U single point, 6 runs (14 atoms, 12 k-points, spin-polarised): 13 to 32 s each on 4 vCPUs (AMD EPYC), summing to 2.2 min.", "PBEsol+U search for the lowest filling of the orbitals (14 atoms, 12 k-points, spin-polarised, light settings): 5.3 min on 4 vCPUs (AMD EPYC).", "Together these used 3.7 vCPU-hours."]}}